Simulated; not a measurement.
{"film": "W", "face": "W(110)", "precursor": "WCl6", "co_reactants": ["(CH3)3CNH2"], "about": "A calculated cycle of thermal atomic layer deposition (ALD), in growth on one face of the film itself, so it says nothing of nucleation on another material. Its values are calculated, and use a measurement only where they say so. The precursor and the process may never have been tried, and volatility wasn't calculated. * marks an adsorbed species, (g) a gas and (s) a solid. Formulas show which atoms are joined, and no multiple bonds.", "caveat": "In rev-vdW-DF2's tests of this slab with Cl, CO and an adatom, a finer k-mesh than the energies' moved an energy of adsorption by up to 0.04 eV (2.1%), a wider cell (where the site was the same) by 0.010 eV (0.5%), and more held layers by 0.02 eV (0.8%), where the percentages are of those energies' mean size.", "series": ["Thermal ALD on W(110) with (CH3)3CNH2, in which the metal's precursor changes", "Thermal ALD on W(110) from WCl6, in which the co-reactant changes", "Thermal ALD from WCl6 and (CH3)3CNH2, in which the film or its face changes"], "conditions": "WCl6 at 10 Pa for 2 s, then (CH3)3CNH2 at 100 Pa for 10 s, each followed by 5 s in vacuum.", "method": {"slab": "The slab was cut from the crystal at rev-vdW-DF2's lattice (a = 3.172 Å), and is 6.7 Å thick, with its lowest 50% of atoms held.", "dft": "Plane-wave PAW DFT in our DFT code. Each adsorbed fragment and each step was calculated alone on a slab about 11 to 14 Å wide. Learned potentials proposed poses and paths, and rev-vdW-DF2 gave the structures and the adsorbates' harmonic vibrations. r²SCAN+rVV10, optB88-vdW and RPBE are single points on those. optB88-vdW is close kin to rev-vdW-DF2, so their agreement shows little. RPBE has no dispersion, and can leave a molecule unbound on those structures, which acts as a false barrier to its landing, so its kinetics means little for bulky precursors.", "network": "The steps were listed by rule: the loss of each ligand, the scissions of small fragments, chosen transfers of H and of ligands, and the ways to volatile products. A step outside that list may be faster. A metal complex or silane that any of our cycles doses is taken only in the pose in which it lands, even where a step makes it on the face. Some have a form that is lower by 0.2 to about 2 eV, so such a step can be far too slow. A larger ligand breaks down only by the one or two routes that a rough search with the learned potential PET-MAD found easiest, and takes H in one order. That choice matters: for one Ru precursor, adding other cycles' carbon fragments cut the growth 7 to 600 times, and the precursor's own deposition thousands of times.", "rates": "Harmonic transition-state theory, on the adsorbates' own modes less a saddle's lowest, with those under 50 cm⁻¹ raised to that, and ideal gases with their full entropy. There's no tunnelling, and equivalent paths count once. Diffusion and a molecule's landing in its adsorbed state are assumed to have no barrier. An atom joins or leaves a solid, with no barrier, as a bare adatom. On a flat face a lone one usually lies well above the solid, so the last ligand may leave more easily at a real step or island. A metal atom can also do so with one of the face's O, as at a kink, and in a further run with one halogen. Either can give etching, which may or may not be real. Where DFT's layers of a compound film's own elements, or of Al or Zn, gather into islands, atoms also pass straight between those and the solids, which can speed etching as well as growth, though a step's values are a lone adatom's. Other atoms first have to leave theirs.", "simulation": "Our own mean-field rate equations, with 15 sites a nm² and nothing fitted to measurements, ran from the clean face for up to 100 cycles. Residues can go on building up for thousands, so even a growth that isn't marked as still changing may later fall, or stop. By-products never return, one with a metal, Si or B but no C or H leaves no faster than its vapour pressure in that functional allows (where it isn't also a reactant, and the calculated solids and 100 Pa of O2 can make it up; RPBE's is often many powers of ten above the others', and can give false etching), and the face keeps its structure. In a cycle, residues stay on top and block the face, and a solid that their chemical potentials favour is only noted. The precursor was also run by itself, on the steps that all its cycles on this face share, and once more with its metal's carbides, nitrides, oxides and phosphides free to grow and one atomic layer of the film within reach. Any carbon of its own can also become graphite, with no barrier, in a third such run, and in no other. In those three its own O, and its N except on a nitride, are crowded as its other fragments are. No other solid has a surface of its own, so the model can miss the growth of an oxide that ends a real window. The cycles ended sooner only where they repeated exactly, or were very slow to integrate. Any others are marked as still changing if their deposit varied by over 5% plus 0.005 atoms a nm² in the last 30, unless they swing. A swing's mean can depend on the time steps. Bare foreign adatoms that are under 1e-20 a site name no solid, unless the face also holds islands of them, or bare carbon chains.", "crowding": "A fragment's binding weakens as in DFT's layers of it, or of one with the same two or more atoms other than H, and steeply beyond the densest, which a small cell can make too sharp for a large ligand. Any other, and NH3, is raised by the layer's spreading pressure times its van der Waals footprint, and if it's volatile by at most its binding. Any attraction in DFT's layers is left out, unless single atoms gather into islands. A gas with a calculated vapour pressure counts as volatile above 1e-4 Pa, a sharp switch that can itself start or stop the growth. Only this cycle's own layers lend their curves, so another cycle on this face may crowd the same fragment differently. A molecule that may lie on top of the layer takes almost no room, so one that evaporates slowly can pile up past a layer. A metal complex's saddle is raised as its reactants are, and any other by the mean of its two sides. There are no hydrogen bonds between unlike species, so NH3 and H2O are hindered too much. In 5678 of our rev-vdW-DF2 calculations of a fragment or a saddle in a layer of another, made after this rule was chosen, the mean rise was 0.52 eV, and 0.80 eV by this rule, whose mean error was 0.50 eV (77% of the rises' mean size). 40% of those layers were of O, CO, Cl or F, and 75% on pure metals. A full layer can jam, since a step's products need their whole size in it, which can give a false lack of growth. Growth can be very sensitive to those sizes: making one residue 7% smaller cut one cycle's a hundredfold, and giving fragments that differ only in H their own sizes, in place of one, moved some onsets by over 200 K, in several functionals alike. The model also assumes that H crowds only H, that bare metal atoms crowd only each other, that a co-reactant's own O, N, halogen, Si, B, Al or Zn species crowd only each other (but for O beside a halide or oxide precursor), and that all the rest crowd each other. In DFT's layers those groups do crowd each other. The assumption stands in for a real layer's defects and for reactions on top of it, so the groups' amounts can add up to more than a real face holds. One further run has a single group. Where a layer was calculated in two cells, and its lone fragment binds more strongly in the wider one than in the narrower, that gain is left out, as is any smaller repulsion."}, "checks_against_measurements": ["This model missed our pass mark against published processes (70% of each outcome right, and temperatures within 50 K, better than guessing their median and 75% in order). So did an earlier version, whose cases guided its changes. It ran at its own doses, on flat faces, and is fitted to no case, but wasn't built blind to any. Growth counted, self-limited or not, at any temperature that the paper tried, unless one foreign solid stayed favoured. The figures are rev-vdW-DF2's. Its new cases are too few for a pass. Of 6 processes that grew the metal, it grew it in 3, but all of those are just old cases with one more dose. In 6 that grew an oxide or a nitride, it grew no metal, but nothing else either. For 7 precursors, its temperatures of decomposition were a mean 219 K from the published ones (42% of the absolute temperature; +162 K with its sign), or 120 K (23%; +40 K) if their carbon can become graphite, against 85 K for guessing their median. Many of the published ones are only upper bounds, and one is disputed. On the old cases, which are no test of the changes, it grew the metal in 19 of the 24 that did (RPBE in 4, and rev-vdW-DF2 in 2 if every adsorbate crowds every other), and wrongly in 3 of the 11 that didn't. It was off by 78 K (16%; +58 K) in 18 lowest reported temperatures of growth, against 47 K for guessing, and by 267 K (50%; +255 K) in 8 of decomposition, or 126 K (24%; +37 K) with graphite, against 86 K. Temperatures outside 50 to 650 °C count as those ends, and without graphite 9 of the 15 precursors didn't decompose below 650 °C. Most of the processes that grew the metal burn the ligands of Ru, Rh or Ir, and none confirms the model's growth from a chloride, or of a silicide or an aluminide.", "The model also missed our pass mark on published processes for Co, Cu, Ni, Pt, W and four nitrides, with no silicide or aluminide among them. They were listed beforehand, but the model was then changed after runs on closely related cycles, and a few weren't calculated. In rev-vdW-DF2 it grew the metal in 13 of 15 that did (7 if every adsorbate crowds every other, and 4 in RPBE), though two of those were only a Cu precursor's own decomposition. The count stayed at 13 until more of nitrogen's steps were added, which made it 14, but that came after these results had been seen, so the gain is no test. It grew the metal in just 2 of 12 more that had been set aside as poorer tests. It grew a conducting nitride in 2 of 10 that did, and only from 450 °C. Of 28 that gave an oxide, another nitride or nothing, it wrongly grew the conductor in 11 (4 with that crowding), and nothing in 14. With O₂ or O₃ as the only co-reactant, all 12 processes of Co, Cu, Ni and W really gave oxides, but it gave the metal in 7. It was off by a mean 122 K (23% of the absolute temperature; +89 K with its sign) in 11 lowest reported temperatures of growth, most of all on the nitrides, against 79 K for guessing their median. In 11 temperatures of decomposition, many only bounds and none on Cu or Ni, it was off by 264 K (51%; +264 K), or 135 K (26%; +84 K) with graphite, against 66 K. Those figures count as 650 °C the 2 that didn't grow below that, and the 7 that didn't decompose (1 with graphite).", "Against the tabulated enthalpies of 26 whole reactions of 12 precursors (halides, carbonyls and RuO₄), for each molecule of precursor, the mean absolute error was 1.57 eV (47% of the mean size) in rev-vdW-DF2, 1.59 (47%) in r²SCAN+rVV10, 1.94 (57%) in optB88-vdW and 1.76 (52%) in RPBE. Every one was too far uphill in every method, so the methods' spread doesn't show this error. VASP repeated three of them in all but RPBE, and was a further 0.05 to 0.36 eV uphill (2% to 13% of the error). In rev-vdW-DF2, 93 differences between them of over 0.3 eV (5.1 on average) were 15% off, and 95% had the right sign. So rev-vdW-DF2 missed our pass mark (0.5 eV and 15%). For 3 that burn two precursors' ligands, the mean absolute error was 5.53 eV (8.9% of the mean size) in rev-vdW-DF2, 4.46 (7.1%) in r²SCAN+rVV10, 5.67 (9.1%) in optB88-vdW and 4.88 (7.8%) in RPBE. So rev-vdW-DF2 missed our pass mark (the same).", "Against 15 barriers of small molecules on Ru, Rh, Ir and NiAl, derived from measurements (three are those of functionals that match molecular beams, one of them RPBE), the mean absolute error was 0.41 eV (46% of the mean size) in rev-vdW-DF2, 0.50 (55%) in r²SCAN+rVV10, 0.35 (39%) in optB88-vdW and 0.16 (18%) in RPBE. On average rev-vdW-DF2 put the 7 from the gas 0.56 eV (77%) too low, the 5 splittings on the surface 0.29 eV (31%) too low and the 3 recombinations 0.28 eV (22%) too high. In rev-vdW-DF2, 29 differences between them of over 0.2 eV (0.87 on average) were 58% off, and 86% had the right sign. So rev-vdW-DF2 missed our pass mark (0.2 eV and 25%, with differences under 50% off and 85% right in sign). RPBE met it. Trends between faces are barely tested. No measured case had a halogen, a precursor or a large ligand, or was on Mo or a silicide.", "Against 9 binding energies of H, O and small molecules on Ru, Rh and Ir, derived from measurements, the mean absolute error was 0.33 eV (29% of the mean size) in rev-vdW-DF2, 0.49 (43%) in r²SCAN+rVV10, 0.33 (29%) in optB88-vdW and 0.29 (25%) in RPBE. In rev-vdW-DF2, all of them were too strong. RPBE's error is mostly that of NH₃ and two alkanes, which it binds too weakly or not at all. In rev-vdW-DF2, 7 differences between them of over 0.2 eV (0.61 on average) were 25% off, and 100% had the right sign. So rev-vdW-DF2 missed our pass mark (0.2 eV and 25%, with differences under 50% off and 85% right in sign). Trends between faces are barely tested. No measured case had a halogen, a precursor or a large ligand, or was on Mo or a compound."], "this_network": {"fragments": 67, "steps": {"with a saddle": 97, "with an estimated top": 6, "dropped, since a fragment of theirs falls apart by itself": 1}, "layers": 12}, "how_steps_are_given": "Each functional's list is the reaction energy and the barrier (electronic, in eV), and log10 of the rate constant per second at 200, 300 and 400 °C. All are for the bare face, and count from reactants that lie apart, so crowding changes them. A rate is the constant times each reactant's coverage, and a landing's is for one site at its dose's pressure. The bonds and the prefactor are rev-vdW-DF2's, and the prefactor goes with the electronic barrier at 300 °C. The lists of fastest steps rank only scissions, chosen transfers and desorption, and not additions or most other reverse steps, which may be faster.", "cycle": {"simulation": "rev-vdW-DF2's at 400 °C", "outcome": "no growth of W", "route": "A closed route for one unit of film, which doesn't run at any useful rate. It's pieced together from the commonest steps in any of that simulation's cycles, with a preference for taking up a co-reactant and for ordinary by-products.", "net": {"reaction": "WCl6(g) + (CH3)3CNH2(g) → W(s) + CH3CCH(g) + HCN(g) + 6 HCl(g)", "electronic energy, and free energy at 200, 300 and 400 °C with each gas at 1 bar, in eV": {"rev-vdW-DF2": [6.72, 1.66, 0.77, -0.12], "r²SCAN+rVV10": [7.11, 2.05, 1.16, 0.27], "optB88-vdW": [6.95, 1.89, 1.0, 0.11], "RPBE": [5.59, 0.53, -0.35, -1.24]}, "agreement": "The functionals disagree on the sign at 300 °C, where they differ by up to 1.51 eV, or 184% of its mean size.", "by_other_methods": {"about": "Enthalpy at 298 K, partly from measurement. The gases and the solid's free atoms are in each method, in Gaussians, with rev-vdW-DF2's vibrations. The atoms condense by their elements' measured enthalpies of sublimation (CRC Handbook, 2000), and a compound forms from its elements in rev-vdW-DF2. It has no spin–orbit coupling, whose lowering of a heavy atom would put deposition further downhill. No rate or simulation uses it. Against the tabulated enthalpies of 12 reductions of gaseous halides and oxides by H₂, the mean absolute error was 0.46 eV (20% of the mean size) in ωB97M-V, 0.55 (23%) in ωB97M(2) and 0.35 (15%) in CCSD(T). So ωB97M-V missed our pass mark (0.5 eV and 15%). On the 26 reactions by which the slabs' methods were checked, the mean absolute error was 0.72 eV (21% of the mean size) in ωB97M-V, 0.85 (25%) in ωB97M(2) and 0.32 (9.4%) in CCSD(T). On the 3 that burn ligands, the mean absolute error was 1.68 eV (2.7% of the mean size) in ωB97M-V, 1.68 (2.7%) in ωB97M(2) and 0.32 (2.1%) in CCSD(T) (on the 1 that gave a value). No scored case had Rh or Ir.", "enthalpy_at_25_°C_eV": {"CCSD(T)": 4.42, "ωB97M-V": 4.3, "ωB97M(2)": 4.97}}}, "doses": [{"dose": "WCl6", "sum": "WCl6(g) → W(s) + 6 Cl*", "steps": [{"step": "WCl6(g) → WCl6*", "rev-vdW-DF2": [-3.15, 0.0, 3.6, 3.6, 3.5], "r²SCAN+rVV10": [-3.8, 0.0, 3.6, 3.6, 3.5], "optB88-vdW": [-3.18, 0.0, 3.6, 3.6, 3.5], "RPBE": [-1.64, 0.0, 3.6, 3.6, 3.5]}, {"step": "WCl6* → WCl5* + Cl*", "rev-vdW-DF2": [-3.97, 0.14, 11.3, 11.6, 11.7], "r²SCAN+rVV10": [-4.12, 0.13, 11.4, 11.7, 11.8], "optB88-vdW": [-3.73, 0.11, 11.7, 11.9, 12.0], "RPBE": [-3.22, 0.0, 13.0, 13.1, 13.0], "bonds_at_the_saddle": "W–Cl 3.34 Å", "log10_prefactor": 12.8}, {"step": "WCl5* → WCl4* + Cl*, with no saddle by assumption", "note": "Many starts of WCl5* fell apart as they relaxed on the learned potential PET-MAD, so the simulation lets it split and rejoin with no saddle, beside any path that has one. DFT didn't test that.", "reaction_energy_eV": {"rev-vdW-DF2": -0.87, "r²SCAN+rVV10": -0.96, "optB88-vdW": -0.84, "RPBE": -0.74}}, {"step": "WCl4* → WCl3* + Cl*", "note": "In DFT further bonds parted beyond its top.", "rev-vdW-DF2": [-0.52, 0.02, 12.6, 12.6, 12.6], "r²SCAN+rVV10": [-0.58, 0.0, 12.8, 12.8, 12.8], "optB88-vdW": [-0.53, 0.03, 12.5, 12.5, 12.6], "RPBE": [-0.84, 0.07, 12.1, 12.2, 12.3], "bonds_at_the_saddle": "W–Cl 2.79 Å", "log10_prefactor": 12.8}, {"step": "WCl3* → WCl2* + Cl*", "rev-vdW-DF2": [-0.89, 0.41, 8.5, 9.3, 9.8], "r²SCAN+rVV10": [-1.0, 0.43, 8.3, 9.1, 9.6], "optB88-vdW": [-0.84, 0.41, 8.5, 9.3, 9.8], "RPBE": [-0.68, 0.56, 6.9, 7.9, 8.6], "bonds_at_the_saddle": "W–Cl 2.46 Å", "log10_prefactor": 12.8}, {"step": "WCl2* → WCl* + Cl*", "rev-vdW-DF2": [0.08, 0.74, 5.3, 6.7, 7.7], "r²SCAN+rVV10": [-0.05, 0.8, 4.7, 6.2, 7.3], "optB88-vdW": [0.09, 0.75, 5.3, 6.7, 7.7], "RPBE": [-0.1, 0.79, 4.8, 6.3, 7.3], "bonds_at_the_saddle": "W–Cl 3.09 Å", "log10_prefactor": 13.2}, {"step": "WCl* → W* + Cl*", "rev-vdW-DF2": [-0.03, 0.47, 7.5, 8.4, 9.0], "r²SCAN+rVV10": [-0.03, 0.55, 6.6, 7.6, 8.3], "optB88-vdW": [0.03, 0.49, 7.3, 8.2, 8.8], "RPBE": [0.32, 0.77, 4.3, 5.7, 6.7], "bonds_at_the_saddle": "W–Cl 2.92 Å", "log10_prefactor": 12.5}, {"step": "W* → W(s)", "reaction_energy_eV": {"rev-vdW-DF2": -1.3, "r²SCAN+rVV10": -1.36, "optB88-vdW": -1.22, "RPBE": -1.2}}]}, {"dose": "(CH3)3CNH2", "sum": "(CH3)3CNH2(g) + 6 Cl* → CH3CCH(g) + HCN(g) + 6 HCl(g)", "steps": [{"step": "(CH3)3CNH2(g) → (CH3)3CNH2*", "rev-vdW-DF2": [-1.41, 0.0, 5.0, 4.9, 4.9], "r²SCAN+rVV10": [-1.6, 0.0, 5.0, 4.9, 4.9], "optB88-vdW": [-1.46, 0.0, 5.0, 4.9, 4.9], "RPBE": [-0.43, 0.0, 4.7, 4.2, 3.8]}, {"step": "(CH3)3CNH2* → CH3C(CH2)(CH3)NH2* + H*", "rev-vdW-DF2": [-0.66, 0.59, 7.3, 8.1, 8.7], "r²SCAN+rVV10": [-0.83, 0.58, 7.4, 8.2, 8.8], "optB88-vdW": [-0.55, 0.68, 6.3, 7.3, 8.1], "RPBE": [-0.38, 0.79, 5.1, 6.4, 7.2], "bonds_at_the_saddle": "C–H 1.50 Å", "log10_prefactor": 13.3}, {"step": "CH3C(CH2)(CH3)NH2* → CH3C(CH)(CH3)NH2* + H*", "rev-vdW-DF2": [-0.73, 0.48, 9.4, 10.0, 10.5], "r²SCAN+rVV10": [-0.89, 0.46, 9.6, 10.2, 10.7], "optB88-vdW": [-0.65, 0.57, 8.4, 9.2, 9.8], "RPBE": [-0.62, 0.61, 8.0, 8.9, 9.6], "bonds_at_the_saddle": "C–H 1.51 Å", "log10_prefactor": 14.3}, {"step": "CH3C(CH)(CH3)NH2* → CH3C(C)(CH3)NH2* + H*", "rev-vdW-DF2": [-0.72, 0.24, 11.4, 11.8, 12.0], "r²SCAN+rVV10": [-0.89, 0.24, 11.4, 11.8, 12.0], "optB88-vdW": [-0.69, 0.25, 11.3, 11.6, 11.9], "RPBE": [-0.77, 0.25, 11.3, 11.6, 11.8], "bonds_at_the_saddle": "C–H 1.63 Å", "log10_prefactor": 13.8}, {"step": "CH3C(C)(CH3)NH2* → CH3C(C)CH3* + NH2*", "rev-vdW-DF2": [-0.57, 0.83, 5.5, 6.9, 7.9], "r²SCAN+rVV10": [-0.58, 0.83, 5.4, 6.9, 7.9], "optB88-vdW": [-0.59, 0.82, 5.5, 6.9, 7.9], "RPBE": [0.93, 4.4, 6.0, 7.2], "bonds_at_the_saddle": "C–N 1.96 Å", "log10_prefactor": 14.2}, {"step": "CH3C(C)CH3* → CH3C(C)CH2* + H*", "rev-vdW-DF2": [-0.7, 0.48, 8.7, 9.3, 9.8], "r²SCAN+rVV10": [-0.88, 0.4, 9.4, 10.0, 10.4], "optB88-vdW": [-0.57, 0.57, 7.6, 8.5, 9.1], "RPBE": [-0.53, 0.63, 7.1, 8.0, 8.7], "bonds_at_the_saddle": "C–H 1.44 Å", "log10_prefactor": 13.5}, {"step": "CH3C(C)CH2* → CH3C(C)CH* + H*", "rev-vdW-DF2": [-0.56, 0.4, 10.4, 10.9, 11.3], "r²SCAN+rVV10": [-0.77, 0.4, 10.3, 10.9, 11.3], "optB88-vdW": [-0.49, 0.43, 10.1, 10.7, 11.1], "RPBE": [-0.58, 0.38, 10.6, 11.1, 11.5], "bonds_at_the_saddle": "C–H 1.53 Å", "log10_prefactor": 14.4}, {"step": "CH3C(C)CH* → CH3CC* + CH*", "rev-vdW-DF2": [-1.24, 0.39, 8.7, 9.4, 9.9], "r²SCAN+rVV10": [-1.44, 0.39, 8.7, 9.4, 9.9], "optB88-vdW": [-1.21, 0.42, 8.4, 9.1, 9.7], "RPBE": [-1.23, 0.49, 7.7, 8.6, 9.2], "bonds_at_the_saddle": "C–C 1.84 Å", "log10_prefactor": 12.8}, {"step": "NH2* → NH* + H*", "rev-vdW-DF2": [-0.98, 0.58, 9.0, 9.8, 10.3], "r²SCAN+rVV10": [-1.17, 9.7, 10.3, 10.8], "optB88-vdW": [-0.92, 0.66, 8.1, 9.0, 9.7], "RPBE": [-0.89, 0.66, 8.2, 9.1, 9.7], "bonds_at_the_saddle": "N–H 1.23 Å", "log10_prefactor": 14.8}, {"step": "NH* → H* + N*", "rev-vdW-DF2": [-0.22, 1.24, 1.7, 3.7, 5.2], "r²SCAN+rVV10": [-0.34, 1.28, 1.3, 3.4, 4.9], "optB88-vdW": [-0.2, 1.29, 1.2, 3.3, 4.8], "RPBE": [-0.24, 1.24, 1.7, 3.7, 5.2], "bonds_at_the_saddle": "N–H 1.36 Å", "log10_prefactor": 14.7}, {"step": "CH3CC* + H* → CH3CCH*", "rev-vdW-DF2": [0.02, 1.15, 1.6, 3.7, 5.2], "r²SCAN+rVV10": [0.12, 1.32, -0.3, 2.2, 3.9], "optB88-vdW": [0.0, 1.15, 1.6, 3.7, 5.2], "RPBE": [0.02, 1.18, 1.2, 3.4, 5.0], "bonds_at_the_saddle": "C–H 1.67 Å", "log10_prefactor": 13.8}, {"step": "CH3CCH* → CH3CCH(g)", "rev-vdW-DF2": [4.42, 4.42, -28.8, -20.7, -15.0], "r²SCAN+rVV10": [4.91, 4.91, -34.0, -25.0, -18.7], "optB88-vdW": [4.23, 4.23, -26.8, -19.1, -13.6], "RPBE": [3.52, 3.52, -19.2, -12.8, -8.3], "log10_prefactor": 18.1}, {"step": "CH* + N* → HCN*", "rev-vdW-DF2": [0.8, 1.77, -6.0, -2.7, -0.4], "r²SCAN+rVV10": [0.92, 1.96, -8.1, -4.4, -1.9], "optB88-vdW": [0.84, 1.75, -5.8, -2.6, -0.3], "RPBE": [0.83, 1.8, -6.4, -3.0, -0.7], "bonds_at_the_saddle": "C–N 2.00 Å", "log10_prefactor": 12.8}, {"step": "HCN* → HCN(g)", "rev-vdW-DF2": [3.62, 3.62, -20.9, -14.3, -9.6], "r²SCAN+rVV10": [4.06, 4.06, -25.6, -18.1, -12.9], "optB88-vdW": [3.44, 3.44, -19.0, -12.7, -8.3], "RPBE": [2.87, 2.87, -12.9, -7.7, -4.0], "log10_prefactor": 17.5}, {"step": "Cl* + H* → HCl*", "times": "6", "rev-vdW-DF2": [2.37, 2.38, -10.8, -6.2, -2.9], "r²SCAN+rVV10": [2.64, 2.66, -13.6, -8.5, -4.9], "optB88-vdW": [2.32, 2.33, -10.2, -5.7, -2.5], "RPBE": [2.18, 2.19, -8.7, -4.5, -1.5], "bonds_at_the_saddle": "Cl–H 1.32 Å", "log10_prefactor": 14.8}, {"step": "HCl* → HCl(g)", "times": "6", "rev-vdW-DF2": [0.34, 0.34, 10.9, 11.4, 11.7], "r²SCAN+rVV10": [0.43, 0.43, 10.0, 10.6, 11.1], "optB88-vdW": [0.35, 0.35, 10.8, 11.3, 11.6], "RPBE": [-0.07, 0.0, 13.0, 13.1, 13.1], "log10_prefactor": 14.4}]}]}, "competing_reactions": {"fastest_steps_of_each_reactant_and_ligand": {"WCl6*": [{"step": "WCl6* → WCl4* + 2 Cl*, with no saddle by assumption", "note": "Many starts of WCl6* fell apart as they relaxed on the learned potential PET-MAD, so the simulation lets it split and rejoin with no saddle, beside any path that has one. DFT didn't test that.", "reaction_energy_eV": {"rev-vdW-DF2": -4.83, "r²SCAN+rVV10": -5.08, "optB88-vdW": -4.57, "RPBE": -3.95}}, {"step": "WCl6* → WCl5* + Cl*", "values": "as above"}, {"step": "WCl6* + H* → WCl5* + HCl*", "note": "Its top isn't a converged saddle, but is held where a learned potential's was. In DFT further bonds parted beyond its top.", "rev-vdW-DF2": [-1.59, 7.3, 8.2, 8.9], "r²SCAN+rVV10": [-1.48, 0.39, 8.5, 9.2, 9.8], "optB88-vdW": [-1.42, 0.52, 7.1, 8.1, 8.8], "RPBE": [-1.04, 0.42, 8.2, 9.0, 9.6], "log10_prefactor": 12.7}, {"step": "WCl6* → WCl6(g)", "rev-vdW-DF2": [3.15, 3.15, -17.0, -11.4, -7.4], "r²SCAN+rVV10": [3.8, 3.8, -24.0, -17.1, -12.3], "optB88-vdW": [3.18, 3.18, -17.4, -11.7, -7.7], "RPBE": [1.64, 1.64, -1.0, 1.9, 3.8], "log10_prefactor": 16.3}], "(CH3)3CNH2*": [{"step": "(CH3)3CNH2* → CH3C(CH2)(CH3)NH2* + H*", "values": "as above"}, {"step": "(CH3)3CNH2* → (CH3)3CNH2(g)", "rev-vdW-DF2": [1.41, 1.41, 2.7, 5.2, 6.9], "r²SCAN+rVV10": [1.6, 1.6, 0.7, 3.5, 5.5], "optB88-vdW": [1.46, 1.46, 2.2, 4.7, 6.5], "RPBE": [0.43, 0.43, 13.0, 13.1, 13.1], "log10_prefactor": 17.6}]}, "the_precursor_alone": {"about": "One dose and purge of the precursor on the clean face at 400 °C, in rev-vdW-DF2's simulation.", "gases_given_off_less_taken_up_per_nm2": {"WCl6(g)": -16, "WCl5(g)": 14, "Cl2(g)": 6.8, "WCl4(g)": 0.17}, "left_on_each_nm2": {"Cl*": 10}, "doubt": "For its gases to leave at 400 °C, the model's crowding has to weaken their binding: WCl5's by at least 3.1 eV and Cl2's by at least 3.4 eV. On a real face they may stay, or react in another way.", "one_of_its_routes": "WCl6(g) → WCl5(g) + 1/2 Cl2(g)", "steps": [{"step": "WCl6(g) → WCl6*", "values": "as above"}, {"step": "WCl6* → WCl5* + Cl*", "values": "as above"}, {"step": "WCl5* → WCl5(g)", "rev-vdW-DF2": [5.7, 5.7, -41.7, -31.3, -24.0], "r²SCAN+rVV10": [6.14, 6.14, -46.4, -35.2, -27.3], "optB88-vdW": [5.54, 5.54, -40.0, -29.9, -22.8], "RPBE": [3.6, 3.6, -19.3, -12.8, -8.3], "log10_prefactor": 18.8}, {"step": "2 Cl* → Cl2(g)", "times": "1/2", "note": "No minimum was found for Cl2*, whose pieces stand for it.", "rev-vdW-DF2": [5.7, 5.7, -43.9, -33.5, -26.2], "r²SCAN+rVV10": [6.27, 6.27, -50.1, -38.6, -30.5], "optB88-vdW": [5.64, 5.64, -43.4, -33.0, -25.8], "RPBE": [4.76, 4.76, -34.0, -25.3, -19.2], "log10_prefactor": 16.6}]}, "by_thermodynamics": {"about": "Each reactant's most favourable overall reaction by itself or with the film, whatever its rate, among the calculated solids and this network's gases, by rev-vdW-DF2's free energy at 300 °C.", "WCl6": {"reaction": "W(s) + WCl6(g) → 2 WCl3(s)", "electronic energy, and free energy at 200, 300 and 400 °C with each gas at 1 bar, in eV": {"rev-vdW-DF2": [-1.17, -0.21, -0.03, 0.16], "r²SCAN+rVV10": [-1.44, -0.48, -0.29, -0.11], "optB88-vdW": [-1.47, -0.32, -0.14], "RPBE": [0.65, 1.61, 1.8, 1.98]}}, "(CH3)3CNH2": {"reaction": "6 W(s) + (CH3)3CNH2(g) → W2N(s) + 4 WC(s) + 11/2 H2(g)", "electronic energy, and free energy at 200, 300 and 400 °C with each gas at 1 bar, in eV": {"rev-vdW-DF2": [-0.35, -3.87, -4.34, -4.81], "r²SCAN+rVV10": [0.3, -3.22, -3.69, -4.16], "optB88-vdW": [-0.29, -3.8, -4.27, -4.75], "RPBE": [1.54, -1.97, -2.44, -2.92]}, "agreement": "The functionals agree on the sign at 300 °C, where they differ by up to 1.90 eV, or 52% of its mean size."}}, "decomposition_in_the_gas": {"method": "Single points in Gaussian bases in our DFT code, on PBE0-D3(BJ) structures, for the single steps that a search with the learned potential OrbMol-v2 found likeliest. Saddles have transition-state theory's rates, and bonds that break without one a ceiling, from rejoining at every collision. The rates are for 10 Pa of the vapour in 100 Pa of N2, and are forward ones alone, so less is lost where the products rejoin. Surfaces, chains and routes of several steps aren't counted, and can be far faster. Against 5 measured rates of silanes' and aluminium alkyls' eliminations at high pressure, the rates were off by a mean factor of 18.1 in ωB97M-V, 19.8 in PBE0-D3(BJ) and 86.0 in r²SCAN-D4. As free-energy barriers, in ωB97M-V, 8 differences between them of over 0.2 eV (0.68 on average) were 29% off, and 100% had the right sign. So ωB97M-V missed our pass mark (tenfold, with differences under 50% off and 85% right in sign). No transition metal's rate was checked, nor the slowing at low pressure. These rates aren't in the simulation.", "WCl6": {"fastest_at_400_°C": "WCl6 → WCl5 + Cl", "log10 of a ceiling on the calculated channels' forward rate per second at 200, 300 and 400 °C": {"ωB97M-V": [-2.4, 0.5, 2.3], "PBE0-D3(BJ)": [-5.5, -1.7, 0.7], "r²SCAN-D4": [-8.5, -4.0, -1.0], "ωB97M(2)": [-4.7, -1.1, 1.1], "CCSD(T)": [-3.7, -0.4, 1.6]}}, "(CH3)3CNH2": {"fastest_at_400_°C": "(CH3)3CNH2 → CH3C(CH3)NH2 + CH3", "log10 of a ceiling on the calculated channels' forward rate per second at 200, 300 and 400 °C": {"ωB97M-V": [-17.9, -11.6, -7.0], "PBE0-D3(BJ)": [-16.1, -9.9, -5.6], "r²SCAN-D4": [-13.8, -7.9, -3.9], "ωB97M(2)": [-18.6, -12.3, -7.6], "CCSD(T)": [-18.3, -11.8, -7.1]}}}}, "simulated_growth": {"about": "Simulated every 25 °C. Growth is the metal's atoms a nm² in the last cycle, and counts from 0.15. It's unlimited, as in chemical vapour deposition, if it's over 30 or if a dose of the precursor by itself still deposits over a quarter as much after 200 to 1,900 s of it, on the shared steps, which lack any traps or routes that this cycle's add. That deposit may then still be changing, by tenfold or more. What one reactant deposits otherwise is named at about that share, and etching is a net loss of the metal. Such rates assume an endless supply of gas. Self-limited growth needn't be saturated, since the cycle may clear the residues that stop a reactant by itself. A window is where growth is self-limited, the metal's share of the deposit is within 9 at.% of the film's, the precursor doesn't go on depositing with its residues, and no foreign solid is named. One is named only if it's favoured at the end of every dose (in unlimited growth, of the precursor's), among the elements and the incomplete set of compounds, nearly all binary, that were calculated. The face also has to hold over one atom a nm² of each of its foreign elements, even if only in whole ligands, so a solid may be favoured within a window too. Of several, the one that gains most for each of its atoms is named, though another may be more stable. All four functionals put every checked deposition from a halide, a carbonyl or RuO4 too far uphill, by about half of its enthalpy's mean size, so a lack of growth, or etching, may be false even where they agree.", "doubt": "WCl5 leaves as fast as its vapour pressure in the model allows at 50 °C in optB88-vdW. That rate is an upper bound, and the pressure can be several powers of ten off, so any etching, onset or end of growth there is unsure. Up to 400 °C the film is etched as WCl4 in only some functionals (375 to 400 °C in RPBE), so that may be their error.", "rev-vdW-DF2": {"outcomes": {"50 to 150 °C": "no growth of W, with solid WCl4 favoured", "175 to 275 °C": "no growth of W, with solid WCl3 favoured", "300 to 575 °C": "no growth of W", "600 °C": "no growth of W, with solid WC favoured", "625 °C": "etching, with solid WC favoured", "650 °C": "no growth of W, with solid WC favoured"}, "°C": [100, 150, 200, 250, 300, 350, 400], "W in a cycle": [0, 0, 0, 0, 0, 0, 0], "W from the precursor alone": [0, 0, 0, 0, 0, 0, 0], "still_changing_in_the_last_cycle": "625 to 650 °C", "at_400_°C_where_the_cycles_give_no_growth": {"left_on_each_nm2": {"Cl*": 10}}}, "r²SCAN+rVV10": {"outcomes": {"50 to 150 °C": "no growth of W, with solid WCl4 favoured", "175 to 250 °C": "no growth of W, with solid WCl3 favoured", "275 to 350 °C": "no growth of W, with solid WCl2 favoured", "375 to 525 °C": "no growth of W", "550 to 575 °C": "etching", "600 to 650 °C": "no growth of W, with solid WC favoured"}, "°C": [100, 150, 200, 250, 300, 350, 400], "W in a cycle": [0, 0, 0, 0, 0, 0, 0], "W from the precursor alone": [0, 0, 0, 0, 0, 0, 0], "still_changing_in_the_last_cycle": "625 to 650 °C", "at_400_°C_where_the_cycles_give_no_growth": {"left_on_each_nm2": {"Cl*": 10}}}, "optB88-vdW": {"outcomes": {"50 to 175 °C": "no growth of W, with solid WCl4 favoured", "200 to 325 °C": "no growth of W, with solid WCl3 favoured", "350 to 450 °C": "no growth of W", "475 to 550 °C": "etching", "575 to 600 °C": "etching, with solid WC favoured", "625 to 650 °C": "no growth of W, with solid WC favoured"}, "°C": [100, 150, 200, 250, 300, 350, 400], "W in a cycle": [0, 0, 0, 0, 0, 0, 0], "W from the precursor alone": [0, 0, 0, 0, 0, 0, 0], "still_changing_in_the_last_cycle": "600 to 650 °C", "at_400_°C_where_the_cycles_give_no_growth": {"left_on_each_nm2": {"Cl*": 10}}}, "RPBE": {"outcomes": {"50 to 200 °C": "no growth of W, with solid WCl2 favoured", "225 to 350 °C": "no growth of W", "375 to 625 °C": "etching", "650 °C": "etching, with solid WC favoured"}, "°C": [100, 150, 200, 250, 300, 350, 400], "W in a cycle": [0, 0, 0, 0, 0, -0.11, -0.34], "W from the precursor alone": [0, 0, 0, 0, 0, -0.012, -0.24], "still_changing_in_the_last_cycle": "625 °C", "at_350_°C_where_the_cycles_give_no_growth": {"left_on_each_nm2": {"Cl*": 8.6}}}, "rev-vdW-DF2, if every adsorbate crowds every other": {"50 to 150 °C": "no growth of W, with solid WCl4 favoured", "175 to 275 °C": "no growth of W, with solid WCl3 favoured", "300 to 550 °C": "no growth of W", "575 to 650 °C": "etching"}, "rev-vdW-DF2, if a metal atom can join or leave the film with one halogen, as at a kink": {"50 to 150 °C": "no growth of W, with solid WCl4 favoured", "175 to 275 °C": "no growth of W, with solid WCl3 favoured", "300 to 550 °C": "no growth of W", "575 °C": "etching", "600 to 625 °C": "etching, with solid WC favoured", "650 °C": "no growth of W, with solid WC favoured"}}, "one_simulated_cycle": {"about": "Cycle 25 of rev-vdW-DF2's simulation at 400 °C, on each nm². Only the largest amounts are given.", "doses": [{"dose": "WCl6", "gases_given_off_less_taken_up": {"WCl6(g)": -14, "WCl5(g)": 14, "Cl2(g)": 6.8, "WCl4(g)": 0.021}, "left_after_its_purge": {"Cl*": 10}}, {"dose": "(CH3)3CNH2", "gases_given_off_less_taken_up": {}, "left_after_its_purge": {"Cl*": 10}}]}, "simulated_window_up_to_400_°C": {"rev-vdW-DF2": "none", "r²SCAN+rVV10": "none", "optB88-vdW": "none", "RPBE": "none", "agreement": "No functional has one.", "rev-vdW-DF2, if every adsorbate crowds every other": "none", "rev-vdW-DF2, if a metal atom can join or leave the film with one halogen, as at a kink": "none"}}